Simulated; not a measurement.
{"fragment": "SiH3F", "formula": "SiH3F", "face": "Pt(111)", "about": "Part of a network of reactions for the thermal atomic layer deposition of Pt on itself. The slab was cut from the crystal at rev-vdW-DF2's lattice (a = 3.954 Å), and is 6.8 Å thick, with its lowest 50% of atoms held. In rev-vdW-DF2's tests of this slab with Cl, CO and an adatom, a finer k-mesh than the energies' moved an energy of adsorption by up to 0.02 eV (1.5%), a wider cell (where the site was the same) by 0.03 eV (1.7%), and more held layers by 0.04 eV (2.7%), where the percentages are of those energies' mean size.", "method": "Plane-wave PAW DFT. rev-vdW-DF2 made the structures and vibrations, from starts that learned potentials proposed, and r²SCAN+rVV10, optB88-vdW and RPBE are single points on those structures. optB88-vdW is close kin to rev-vdW-DF2, so their agreement shows little, and RPBE has no dispersion, so it binds large fragments too weakly. A star marks what is adsorbed. Each fragment is alone in its cell on a clean face, where a film that grows is crowded and rough. Energies are electronic, with no zero-point energy unless they say so. The slab is Pt76, with its lowest 38 atoms held, in a cell of 1.29 nm² by 25 Å, with a dipole correction. Its k-mesh is 2×2 shifted for structures and 3×3 shifted for energies, which are extrapolated from a Gaussian smearing of 0.2 eV. Each energy had a search for lower electronic states. rev-vdW-DF2's also tested for a magnet, and the other methods have spin only where it found one. Free molecules and solids were relaxed in rev-vdW-DF2 too, in cells and meshes of their own, and each method has one cutoff for them and the slab. Atoms count as bonded within 1.22 times the sum of their covalent radii plus 0.1 Å, and hollows of different stacking aren't told apart. Wavenumbers are with the slab held still, so by the reduced mass the stretch of a bond to one of its atoms is too low, by up to about half where that atom is much the lighter.", "search": "The learned potential PET-MAD relaxed 40 starts, which were made by bringing the free molecule down onto the face, so a form that lies behind a barrier isn't among them. Another learned potential relaxed 96 more starts. DFT relaxed 4 of the proposed structures.", "known_errors": ["Against 9 binding energies of H, O and small molecules on Ru, Rh and Ir, derived from measurements, the mean absolute error was 0.33 eV (29% of the mean size) in rev-vdW-DF2, 0.49 (43%) in r²SCAN+rVV10, 0.33 (29%) in optB88-vdW and 0.29 (25%) in RPBE. In rev-vdW-DF2, all of them were too strong. RPBE's error is mostly that of NH₃ and two alkanes, which it binds too weakly or not at all. In rev-vdW-DF2, 7 differences between them of over 0.2 eV (0.61 on average) were 25% off, and 100% had the right sign. So rev-vdW-DF2 missed our pass mark (0.2 eV and 25%, with differences under 50% off and 85% right in sign). Trends between faces are barely tested. No measured case had a halogen, a precursor or a large ligand, or was on Mo or a compound.", "A random 75 early fragments were searched again, about three times as hard and from another seed. In rev-vdW-DF2 that found a state over 0.1 eV lower (3% of a mean formation energy) in 6 of them, by at most 0.8 eV. The larger ones among them had had about 50 to 65 starts on PET-MAD, where later ones have 112."], "first_starts_that_became_something_else_on_PET-MAD": {"SiHF* + 2 H*": 24, "SiF* + 3 H*": 10, "SiH2F* + H*": 6}, "outcome": "No minimum was found in which it stays whole. In rev-vdW-DF2 the lowest of its starts relaxed to SiHF* + 2 H*.", "run_times": ["a search for a fragment's poses with the learned potential PET-MAD (81 atoms): 334 s on 16 vCPUs (Intel Xeon).", "relaxations with a learned potential, and not DFT (81 atoms): 20 s on one shared H100.", "rev-vdW-DF2 relaxation of a slab, 5 runs (76 to 81 atoms): 85 to 519 s each on 16 vCPUs (AMD EPYC, Intel Xeon).", "rev-vdW-DF2 single point on a slab, with a search for lower electronic states, 2 runs (76 atoms): 26 to 482 s each on 16 vCPUs (AMD EPYC).", "r²SCAN+rVV10 single point on a slab, with a search for lower electronic states (76 atoms): 201 s on 16 vCPUs (AMD EPYC).", "optB88-vdW single point on a slab, with a search for lower electronic states (76 atoms): 106 s on 16 vCPUs (AMD EPYC).", "RPBE single point on a slab, with a search for lower electronic states (76 atoms): 88 s on 16 vCPUs (Intel Xeon)."]}